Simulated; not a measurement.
{"formula": "Cd3SiO5", "space_group": "P4/nmm", "property": "electric field gradients and quadrupole couplings", "method": {"name": "r²SCAN", "program": "dft", "known_error": "In our tests on 74 crystals, 83 quadrupole couplings of various elements lay typically 10% from the measured ones, and within 25% four times in five, though small ones can be far off."}, "notes": ["The gradients are for atoms at rest. Vzz is the tensor's principal value of largest size. A coupling is the size of eQVzz/h, for the isotope's tabulated quadrupole moment Q (Stone, IAEA, INDC(NDS)-0833, 2021). A site's number counts its element's sites in the structure's order.", "The remaining notes are on the crystal's structure and ground state.", "The gap of an oxide of Zn, Cd, In or tetravalent Sn in r²SCAN is often half the real one."], "caution": "Some of these results are doubtful; see the notes after them.", "structure": {"origin_choice": 2, "cell": {"a": 6.827, "c": 4.997}, "sites": [["Cd", "2c", 0.25, 0.25, 0.4647], ["Cd", "4d", 0, 0, 0], ["Si", "2b", 0.75, 0.25, 0.5], ["O", "2c", 0.25, 0.25, 0.8938], ["O", "8i", 0.25, 0.5607, 0.3008]], "relaxed_in": "r²SCAN", "starting_structure": "a calculated one from the Materials Project"}, "values": {"sites": {"Cd1": {"Vzz_1e21_V_per_m2": -5.03, "asymmetry": 0.0}, "Cd2": {"Vzz_1e21_V_per_m2": -7.54, "asymmetry": 0.92}, "Si": {"Vzz_1e21_V_per_m2": -1.18, "asymmetry": 0.0}, "O1": {"Vzz_1e21_V_per_m2": -0.39, "asymmetry": 0.0, "Vzz_axis": "along c (towards a neighbouring Cd)", "isotope": "17O", "quadrupole_coupling_size_MHz": 0.242, "highest_NQR_line_MHz": 0.073}, "O2": {"Vzz_1e21_V_per_m2": 3.38, "asymmetry": 0.33, "Vzz_axis": "towards a neighbouring Si", "isotope": "17O", "quadrupole_coupling_size_MHz": 2.09, "highest_NQR_line_MHz": 0.615}}}, "ground_state": {"method": "r²SCAN", "program": "dft", "energy_above_hull_meV_per_atom": 1, "magnetic_order": "none"}, "notes_on_the_results": {"notes": ["By Löwdin's projections, O1's p orbital along the axis of Vzz holds 1.76 electrons, and the two across it 1.77 each on average; O2's p orbital along the axis of Vzz holds 1.69 electrons, and the two across it 1.79 each on average. These counts move charge from anions to cations, so they compare only between sites with like neighbours, and to about 0.03 electron. In our tests an imbalance of under 0.2 electron followed the gradient poorly.", "Where the asymmetry is near 1, Vzz's sign and axis say little."]}, "run_times": {"this_property": ["r²SCAN single point with electric field gradients (18 atoms, 160 k-points): 13 s on 4 vCPUs (AMD EPYC).", "r²SCAN single point (18 atoms, 160 k-points): 18 s on 4 vCPUs (AMD EPYC).", "Together these used 2.1 vCPU-minutes."]}}